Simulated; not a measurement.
{"series": "The In–Ni system: Hall coefficients", "what_changes": "the structure, and the share of Ni where the formulas differ", "about": "These values are gathered from the members' own records, and the series may have further members that aren't given here. A pair of members is compared in the methods that have both. The methods disagree on it if two put it in opposite orders, each by more than any stated margin, and it's otherwise too close to tell if one is within that margin. Signs are counted likewise. A percentage is null where the mean size is within the margin. Agreement between methods doesn't show that they're right.", "quantities": [{"quantity": "the mean weak-field Hall coefficient at 295 K, for equal mean free paths, in 1e-10 m³/C", "methods_and_checks": ["Plane-wave PAW DFT, on perfect crystals at zero pressure, some of which may really be disordered, or stable only at another pressure or temperature. The main method is r²SCAN. Every method takes the main one's 0 K lattice. The transport is semiclassical, and the scattering isn't calculated: all states are assumed to have equal paths. The mean is a third of the Hall tensor's trace, and is negative for electrons. Our Hall coefficients missed their lab check, which was fixed beforehand for equal paths. In 15 nonmagnetic compounds at room temperature, two of them silicides and none an aluminide, the main method's differed from the measured ones by a median 59%, with one sign wrong, and 5 of 14 elements' signs were wrong too. For equal times the compounds' differed by 57%, with no sign wrong. With the phonons' own scattering they differed by 39%, with no sign wrong, in the 14 that gave a value. Most of the measurements are of films or were read off figures, and three doubtful ones were left out. Other studies of three of our worst misses, which we looked for only afterwards, differ from those used by up to tenfold and lie nearer to ours, so these figures may overstate our errors up to twofold."], "members": [{"member": "Ni2In3 (P-3m1)", "note": "In HSE06 the program warned of a possible lower state, with a gap or unpaired spins, though true metals can get that warning too. None was searched for.", "r²SCAN": 2.22, "PBEsol": 2.1, "LAK": 2.54, "HSE06": 1.86, "r²SCAN with spin–orbit coupling": 2.22}, {"member": "NiIn (P6/mmm)", "note": "In HSE06 the program warned of a possible lower state, with a gap or unpaired spins, though true metals can get that warning too. None was searched for. In r²SCAN its ρλ differs 5.4-fold between directions, so a polycrystal's Hall coefficient can lie far from this mean.", "r²SCAN": -4.17, "PBEsol": -3.48, "LAK": -5.4, "HSE06": -4.23, "r²SCAN with spin–orbit coupling": -4.13}, {"member": "Ni13In9 (C2/m)", "note": "In HSE06 the program warned of a possible lower state, with a gap or unpaired spins, though true metals can get that warning too. None was searched for. In r²SCAN its bands' parts of the mean Hall coefficient for equal paths nearly cancel, so unequal scattering could change even its sign.", "r²SCAN": -1.09, "PBEsol": -1.21, "LAK": -0.928, "HSE06": -1.62, "r²SCAN with spin–orbit coupling": -1.05}], "agreement": {"margin": 0.05, "all methods": {"on_each_member's_sign": {"agree": 3, "disagree": 0}, "on_each_pair's_order": {"agree": 3, "disagree": 0}}, "PBEsol against r²SCAN": {"on_each_member's_sign": {"agree": 3, "disagree": 0}, "on_each_pair's_order": {"agree": 3, "disagree": 0}, "mean_difference": 0.15, "mean_absolute_difference_as_percent_of_the_mean_size": 12.4, "mean_absolute_difference_in_changes_between_members_as_percent_of_their_mean_size": 12.7}, "LAK against r²SCAN": {"on_each_member's_sign": {"agree": 3, "disagree": 0}, "on_each_pair's_order": {"agree": 3, "disagree": 0}, "mean_difference": -0.249, "mean_absolute_difference_as_percent_of_the_mean_size": 22.9, "mean_absolute_difference_in_changes_between_members_as_percent_of_their_mean_size": 24.3}, "HSE06 against r²SCAN": {"on_each_member's_sign": {"agree": 3, "disagree": 0}, "on_each_pair's_order": {"agree": 3, "disagree": 0}, "mean_difference": -0.317, "mean_absolute_difference_as_percent_of_the_mean_size": 12.7, "mean_absolute_difference_in_changes_between_members_as_percent_of_their_mean_size": 7.4}, "r²SCAN with spin–orbit coupling against r²SCAN": {"on_each_member's_sign": {"agree": 3, "disagree": 0}, "on_each_pair's_order": {"agree": 3, "disagree": 0}, "mean_difference": 0.0267, "mean_absolute_difference_as_percent_of_the_mean_size": 1.1, "mean_absolute_difference_in_changes_between_members_as_percent_of_their_mean_size": 0.6}}}, {"quantity": "the mean weak-field Hall coefficient at 295 K, for equal relaxation times, in 1e-10 m³/C", "methods_and_checks": ["Plane-wave PAW DFT, on perfect crystals at zero pressure, some of which may really be disordered, or stable only at another pressure or temperature. The main method is r²SCAN. Every method takes the main one's 0 K lattice. The transport is semiclassical, and the scattering isn't calculated: all states are assumed to have equal times. The mean is a third of the Hall tensor's trace, and is negative for electrons. Our Hall coefficients missed their lab check, which was fixed beforehand for equal paths. In 15 nonmagnetic compounds at room temperature, two of them silicides and none an aluminide, the main method's differed from the measured ones by a median 59%, with one sign wrong, and 5 of 14 elements' signs were wrong too. For equal times the compounds' differed by 57%, with no sign wrong. With the phonons' own scattering they differed by 39%, with no sign wrong, in the 14 that gave a value. Most of the measurements are of films or were read off figures, and three doubtful ones were left out. Other studies of three of our worst misses, which we looked for only afterwards, differ from those used by up to tenfold and lie nearer to ours, so these figures may overstate our errors up to twofold."], "members": [{"member": "Ni2In3 (P-3m1)", "note": "In HSE06 the program warned of a possible lower state, with a gap or unpaired spins, though true metals can get that warning too. None was searched for.", "r²SCAN": 3.33, "PBEsol": 3.19, "LAK": 3.68, "HSE06": 2.43, "r²SCAN with spin–orbit coupling": 3.4}, {"member": "NiIn (P6/mmm)", "note": "In HSE06 the program warned of a possible lower state, with a gap or unpaired spins, though true metals can get that warning too. None was searched for. In r²SCAN its ρλ differs 5.4-fold between directions, so a polycrystal's Hall coefficient can lie far from this mean.", "r²SCAN": -0.685, "PBEsol": -0.571, "LAK": -0.583, "HSE06": -0.436, "r²SCAN with spin–orbit coupling": -0.54}, {"member": "Ni13In9 (C2/m)", "note": "In HSE06 the program warned of a possible lower state, with a gap or unpaired spins, though true metals can get that warning too. None was searched for. In r²SCAN its bands' parts of the mean Hall coefficient for equal paths nearly cancel, so unequal scattering could change even its sign.", "r²SCAN": -0.624, "PBEsol": -0.783, "LAK": -0.371, "HSE06": -0.747, "r²SCAN with spin–orbit coupling": -0.632}], "agreement": {"margin": 0.05, "all methods": {"on_each_member's_sign": {"agree": 3, "disagree": 0}, "on_each_pair's_order": {"agree": 2, "disagree": 1}}, "PBEsol against r²SCAN": {"on_each_member's_sign": {"agree": 3, "disagree": 0}, "on_each_pair's_order": {"agree": 2, "disagree": 1}, "mean_difference": -0.0617, "mean_absolute_difference_as_percent_of_the_mean_size": 8.9, "mean_absolute_difference_in_changes_between_members_as_percent_of_their_mean_size": 6.8}, "LAK against r²SCAN": {"on_each_member's_sign": {"agree": 3, "disagree": 0}, "on_each_pair's_order": {"agree": 3, "disagree": 0}, "mean_difference": 0.235, "mean_absolute_difference_as_percent_of_the_mean_size": 15.2, "mean_absolute_difference_in_changes_between_members_as_percent_of_their_mean_size": 6.2}, "HSE06 against r²SCAN": {"on_each_member's_sign": {"agree": 3, "disagree": 0}, "on_each_pair's_order": {"agree": 2, "disagree": 1}, "mean_difference": -0.258, "mean_absolute_difference_as_percent_of_the_mean_size": 27.4, "mean_absolute_difference_in_changes_between_members_as_percent_of_their_mean_size": 28.6}, "r²SCAN with spin–orbit coupling against r²SCAN": {"on_each_member's_sign": {"agree": 3, "disagree": 0}, "on_each_pair's_order": {"agree": 2, "disagree": 1}, "mean_difference": 0.069, "mean_absolute_difference_as_percent_of_the_mean_size": 4.8, "mean_absolute_difference_in_changes_between_members_as_percent_of_their_mean_size": 3.8}}}, {"quantity": "the mean weak-field Hall coefficient at 295 K, for the phonons' own scattering, in 1e-10 m³/C", "methods_and_checks": ["Plane-wave PAW DFT, on perfect crystals at zero pressure, some of which may really be disordered, or stable only at another pressure or temperature. The main method is r²SCAN. The linearised Boltzmann equation was solved at 295 K, at each functional's own 0 K lattice and without spin–orbit coupling, with harmonic phonons and their couplings from density-functional perturbation theory. It leaves out thermal expansion, anharmonicity, defects and all other scattering. The mean is a third of the Hall tensor's trace, and is negative for electrons. Our Hall coefficients missed their lab check, which was fixed beforehand for equal paths. In 15 nonmagnetic compounds at room temperature, two of them silicides and none an aluminide, the main method's differed from the measured ones by a median 59%, with one sign wrong, and 5 of 14 elements' signs were wrong too. For equal times the compounds' differed by 57%, with no sign wrong. With the phonons' own scattering they differed by 39%, with no sign wrong, in the 14 that gave a value. Most of the measurements are of films or were read off figures, and three doubtful ones were left out. Other studies of three of our worst misses, which we looked for only afterwards, differ from those used by up to tenfold and lie nearer to ours, so these figures may overstate our errors up to twofold."], "members": [{"member": "Ni2In3 (P-3m1)", "note": "In HSE06 the program warned of a possible lower state, with a gap or unpaired spins, though true metals can get that warning too. None was searched for.", "r²SCAN": 2.69}, {"member": "NiIn (P6/mmm)", "note": "In HSE06 the program warned of a possible lower state, with a gap or unpaired spins, though true metals can get that warning too. None was searched for. In r²SCAN its ρλ differs 5.4-fold between directions, so a polycrystal's Hall coefficient can lie far from this mean.", "r²SCAN": -1.85}]}, {"quantity": "the transverse magnetoresistance at 295 K, in 10 T and for a path of 10 nm, in %", "methods_and_checks": ["Plane-wave PAW DFT, on perfect crystals at zero pressure, some of which may really be disordered, or stable only at another pressure or temperature. The main method is r²SCAN. Every method takes the main one's 0 K lattice. The transport is semiclassical, and the scattering isn't calculated: all states are assumed to have equal paths. It's a mean over three axes at right angles, and has no lab check."], "members": [{"member": "Ni2In3 (P-3m1)", "note": "In HSE06 the program warned of a possible lower state, with a gap or unpaired spins, though true metals can get that warning too. None was searched for.", "r²SCAN": 0.95, "PBEsol": 0.96, "LAK": 0.97, "HSE06": 0.98, "r²SCAN with spin–orbit coupling": 0.88}, {"member": "NiIn (P6/mmm)", "note": "In HSE06 the program warned of a possible lower state, with a gap or unpaired spins, though true metals can get that warning too. None was searched for.", "r²SCAN": 0.74, "PBEsol": 0.88, "LAK": 0.62, "HSE06": 0.84, "r²SCAN with spin–orbit coupling": 0.76}, {"member": "Ni13In9 (C2/m)", "note": "In HSE06 the program warned of a possible lower state, with a gap or unpaired spins, though true metals can get that warning too. None was searched for.", "r²SCAN": 4.1, "PBEsol": 4.3, "LAK": 3.7, "HSE06": 4.5, "r²SCAN with spin–orbit coupling": 3.7}], "agreement": {"margin": 0.01, "all methods": {"on_each_member's_sign": {"agree": 3, "disagree": 0}, "on_each_pair's_order": {"agree": 3, "disagree": 0}}, "PBEsol against r²SCAN": {"on_each_member's_sign": {"agree": 3, "disagree": 0}, "on_each_pair's_order": {"agree": 3, "disagree": 0}, "mean_difference": 0.117, "mean_absolute_difference_as_percent_of_the_mean_size": 6.0, "mean_absolute_difference_in_changes_between_members_as_percent_of_their_mean_size": 5.7}, "LAK against r²SCAN": {"on_each_member's_sign": {"agree": 3, "disagree": 0}, "on_each_pair's_order": {"agree": 3, "disagree": 0}, "mean_difference": -0.167, "mean_absolute_difference_as_percent_of_the_mean_size": 9.3, "mean_absolute_difference_in_changes_between_members_as_percent_of_their_mean_size": 12.5}, "HSE06 against r²SCAN": {"on_each_member's_sign": {"agree": 3, "disagree": 0}, "on_each_pair's_order": {"agree": 3, "disagree": 0}, "mean_difference": 0.177, "mean_absolute_difference_as_percent_of_the_mean_size": 9.2, "mean_absolute_difference_in_changes_between_members_as_percent_of_their_mean_size": 11.0}, "r²SCAN with spin–orbit coupling against r²SCAN": {"on_each_member's_sign": {"agree": 3, "disagree": 0}, "on_each_pair's_order": {"agree": 3, "disagree": 0}, "mean_difference": -0.15, "mean_absolute_difference_as_percent_of_the_mean_size": 8.5, "mean_absolute_difference_in_changes_between_members_as_percent_of_their_mean_size": 12.5}}}]}